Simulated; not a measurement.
{"formula": "CoV3Sb2(PO4)6", "space_group": "P1", "property": "orbital make-up of the electronic states", "method": {"name": "r²SCAN+U (U = 2.3 eV on Co and 1 eV on V), with Löwdin's projections of the states", "program": "our DFT code", "known_error": "In our tests on eleven compounds of Cr to Ni, VASP's U, which acts on other orbitals than our DFT code's, gave the d states 1 to 9 points more of the valence edge, in one made the lowest empty state another band's, and moved the d states' centre up by up to 0.4 eV and the anion's p down by up to 0.6 in the five where those were compared, while another choice of orbitals often changes a share by 10 to 60% of itself."}, "notes": ["Our DFT code projects the states on free atoms' orbitals, made orthogonal by Löwdin's method, and our own script averages over energy, so counts and shares are approximate.", "A shell's centre is the mean energy of the middle 80% of its filled states, over all its element's atoms, and its marks are the means around their 10% and 90% points. Its count includes its share of the bonds, so a formally empty shell has one too.", "What a shell has below the lowest energy that is counted, as in the 2s bands of N, O and F, is left out, so its count can be short.", "Energies are from the valence-band top, and states are counted down to −12 eV, or −17 for Sb 5s. A shell may have gaps between its marks, so its centre is a mean and needn't be a level. Weight in a distant band can pull a mark far out, and the centre too.", "The U lowers the filled states of the shell that it acts on and raises the empty ones, so these figures depend on its size.", "The shares of the highest filled and the lowest empty state are means over any states that are degenerate with them. Those within 0.3 eV can differ, since a flatter band nearby can outweigh that state.", "The rest of the states lies in shells that aren't named, such as most elements' outer s, or in no orbital, as between the atoms. Most metals' empty p shells aren't projected on, so their neighbours' counts and shares take in part of that weight.", "These states are calculated without spin–orbit coupling, which would split Sb 5p.", "The remaining notes are on the crystal's structure and ground state.", "In our tests on oxides, the gap in r²SCAN with a U missed measured ones by 0.5 eV on average, and was about as often too wide as too narrow.", "r²SCAN+U can choose the wrong magnetic order, or give one to a crystal that really has none.", "With a U, an order of the d orbitals can distort a crystal far more than it really does."], "caution": "The crystal's structure or ground state is in some doubt; see the notes after the results.", "structure": {"cell": {"a": 8.49, "b": 8.493, "c": 8.953, "alpha": 61.99, "beta": 61.84, "gamma": 60.06}, "sites": [["Co", "1a", 0, 0, 0], ["V", "1a", 0.3096, 0.3046, 0.0791], ["V", "1a", 0.5055, 0.5046, 0.4824], ["V", "1a", 0.8127, 0.8044, 0.5734], ["Sb", "1a", 0.1371, 0.1369, 0.5861], ["Sb", "1a", 0.637, 0.6358, 0.0852], ["P", "1a", 0.1223, 0.409, 0.7665], ["P", "1a", 0.2047, 0.9075, 0.2637], ["P", "1a", 0.4155, 0.7017, 0.7622], ["P", "1a", 0.6266, 0.2044, 0.2575], ["P", "1a", 0.7017, 0.1178, 0.7648], ["P", "1a", 0.9102, 0.622, 0.2609], ["O", "1a", 0.0581, 0.842, 0.4349], ["O", "1a", 0.0974, 0.4548, 0.2369], ["O", "1a", 0.1389, 0.2138, 0.7689], ["O", "1a", 0.1549, 0.3767, 0.9313], ["O", "1a", 0.2021, 0.0919, 0.2525], ["O", "1a", 0.2079, 0.8989, 0.0971], ["O", "1a", 0.2187, 0.8755, 0.7654], ["O", "1a", 0.2836, 0.4592, 0.5928], ["O", "1a", 0.3919, 0.5364, 0.9261], ["O", "1a", 0.4115, 0.7478, 0.2831], ["O", "1a", 0.4557, 0.2042, 0.2417], ["O", "1a", 0.4645, 0.6604, 0.5893], ["O", "1a", 0.5378, 0.142, 0.9322], ["O", "1a", 0.5549, 0.4099, 0.2825], ["O", "1a", 0.565, 0.7656, 0.7379], ["O", "1a", 0.6599, 0.2814, 0.5941], ["O", "1a", 0.6697, 0.053, 0.4241], ["O", "1a", 0.752, 0.5531, 0.2812], ["O", "1a", 0.7636, 0.9282, 0.7423], ["O", "1a", 0.7949, 0.2141, 0.089], ["O", "1a", 0.856, 0.6509, 0.4357], ["O", "1a", 0.8775, 0.1344, 0.768], ["O", "1a", 0.8954, 0.7982, 0.1002], ["O", "1a", 0.9312, 0.559, 0.7503]], "relaxed_in": "r²SCAN+U (U = 2.3 eV on Co and 1 eV on V)", "starting_structure": "a calculated one from the Materials Project"}, "values": {"filled_shells": {"Co 3d": {"electrons_per_atom": 7.2, "centre_eV": -3.25, "lower_mark_eV": -6.2, "upper_mark_eV": -1.0}, "V 3d": {"electrons_per_atom": 3.0, "centre_eV": -3.11, "lower_mark_eV": -7.9, "upper_mark_eV": -0.1}, "Sb 5s": {"electrons_per_atom": 1.7, "centre_eV": -7.88, "lower_mark_eV": -12.0, "upper_mark_eV": -2.6}, "Sb 5p": {"electrons_per_atom": 1.3, "centre_eV": -5.74, "lower_mark_eV": -8.8, "upper_mark_eV": -2.8}, "P 3p": {"electrons_per_atom": 1.0, "centre_eV": -6.77, "lower_mark_eV": -8.5, "upper_mark_eV": -3.8}, "O 2p": {"electrons_per_atom": 5.0, "centre_eV": -4.7, "lower_mark_eV": -8.3, "upper_mark_eV": -2.2}}, "shares_within_0.3_eV_of_the_valence_band_top_percent": {"V 3d": 74, "O 2p": 22, "P 3p": 1, "the rest": 2}, "shares_within_0.3_eV_of_the_conduction_band_bottom_percent": {"V 3d": 72, "O 2p": 23, "Sb 5p": 1, "P 3p": 1, "the rest": 3}, "shares_of_the_highest_filled_state_percent": {"V 3d": 70, "O 2p": 26, "P 3p": 1, "the rest": 2}, "shares_of_the_lowest_empty_state_percent": {"V 3d": 72, "O 2p": 23, "Sb 5p": 1, "P 3p": 1, "the rest": 3}, "other_spins_edge_below_the_valence_band_top_eV": 1.01, "other_spins_edge_above_the_conduction_band_bottom_eV": 1.02, "top_and_bottom_have_opposite_spins": false}, "ground_state": {"method": "r²SCAN+U", "program": "our DFT code", "energy_above_hull_meV_per_atom": 62, "magnetic_order": "ferromagnetic", "kind_of_order_is_decided_in_this_method": false}, "notes_on_the_results": {"notes": ["The remaining notes are on the crystal's structure and ground state.", "The crystal's relaxation began in space group R3 with 36 atoms in the primitive cell, and didn't keep that symmetry.", "The magnetic order is undecided, since the lowest states are too close to rank with confidence.", "The electrons with a U may settle in several states, and this is the lowest that a search found in this cell."]}, "run_times": {"this_property": ["Our DFT code, r²SCAN+U single point with density of states (36 atoms, 80 k-points, 8×8×8 k-mesh for the density of states, spin-polarised): 13 min on 16 vCPUs (AMD EPYC)."]}}